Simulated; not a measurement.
{"formula": "La3AuGeSe7", "space_group": "P6_3", "property": "Mössbauer parameters", "of": {"nucleus": "197Au"}, "method": {"name": "r²SCAN+rVV10", "program": "dft", "known_error": "Those of linear gold(I) were 11 to 38% too small, and those of square-planar gold(III) up to 1.9 mm/s off, most of all where the measured one is near zero."}, "notes": ["Spin–orbit coupling is left out, which can move the gradients at and beside Au. In our tests it moved some heavy elements' by next to nothing, and Bi's in Bi₂Se₃ by over half.", "The remaining notes are on the crystal's structure and ground state.", "The gap in r²SCAN+rVV10 is typically 20 to 30% too narrow, by our tests."], "values": {"sites": {"Au": {"isomer_shift_mm_per_s": null, "quadrupole_splitting_mm_per_s": 3.7, "Vzz_1e21_V_per_m2": 34.9, "asymmetry": 0, "Vzz_axis": "along c"}}}, "structure": {"cell": {"a": 10.788, "c": 6.163}, "sites": [["La", "6c", 0.1288, 0.3564, 0], ["Au", "2a", 0, 0, 0.0261], ["Ge", "2b", "1/3", "2/3", 0.4133], ["Se", "2b", "1/3", "2/3", 0.7911], ["Se", "6c", 0.0967, 0.2679, 0.5142], ["Se", "6c", 0.1025, 0.5812, 0.2606]], "relaxed_in": "r²SCAN+rVV10", "starting_structure": "a guess, made by putting other elements into another crystal's structure, and relaxing or resizing it with learned potentials"}, "ground_state": {"method": "r²SCAN+rVV10", "program": "dft", "energy_above_hull_meV_per_atom": 0, "magnetic_order": "none"}, "notes_on_the_results": {"notes": ["The parameters are for atoms at rest. Velocities are for the γ ray of 77.3 keV. The splitting has the sign of eQVzz, for the ground level's tabulated quadrupole moment Q of +547 mb (Stone, IAEA, INDC(NDS)-0833, 2021).", "At Au the isomer shift comes out as +0.41 mm/s.", "By Löwdin's projections in the DFT code, Au's d orbitals hold 9.68 electrons, and dxy + dx²−y² − (dxz + dyz)/2 − dz² is −0.10, with z along the axis of Vzz. These counts move charge from anions to cations, so they compare only between sites with like neighbours, and to about 0.03 electron. A positive imbalance makes Vzz more positive, but uneven p orbitals, which aren't counted, often outweigh it.", "The isomer shift is against a source in Pt, from the density at the nucleus by a straight line that is fitted to the measured shifts of 12 sites. It misses those by nearly a fifth of their range, so the shift isn't given as a value."]}, "run_times": {"this_property": ["r²SCAN+rVV10 single point with electric field gradients (24 atoms, 96 k-points): 2.8 min on 4 vCPUs (Intel Xeon).", "r²SCAN+rVV10 single point (24 atoms, 96 k-points): 41 s on 16 vCPUs (AMD EPYC).", "Together these used 22 vCPU-minutes."]}}